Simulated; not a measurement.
{"formula": "Cs2Cu2HfTe4", "space_group": "C222", "property": "relaxed structure and formation energy", "method": {"name": "r²SCAN+rVV10", "program": "dft"}, "notes": ["A learned potential took the relaxation's first steps, and DFT finished it. No distortion of lower symmetry was looked for, except any that an order of spins or orbitals brings, so the crystal may be unstable against one.", "The values with spin–orbit coupling rest on a further run, with no atom moved. All the others leave it out.", "The hull is built from a list of measured and predicted phases of these elements, in the same method. Most of those were relaxed by a learned potential and then loosely by DFT, which in a few left the potential's cell as it was.", "In our tests the cohesive energies of 22 transition metals missed by 0.4 eV per atom on average, and a compound carries its elements' errors in proportion.", "A label such as Cu1 counts that element's sites, in the structure's order.", "The formation energy is relative to bcc Cs, fcc Cu, hcp Hf and trigonal Te.", "r²SCAN+rVV10 puts Cu's and Ag's filled d levels too high, so such a compound's gap is typically 0.6 to 1.1 eV too narrow, and can close."], "values": {"formation_energy_eV_per_atom": -0.883, "energy_above_hull_meV_per_atom": 0, "cohesive_energy_eV_per_atom": 3.83, "band_gap_eV": 1.52, "gap_is_direct": false, "least_direct_gap_eV": 1.81, "density_g_per_cm3": 6.07, "volume_Å3_per_atom": 32.87, "magnetic_order": "none", "formation_energy_with_spin_orbit_eV_per_atom": -0.879, "band_gap_with_spin_orbit_eV": 1.5, "least_direct_gap_with_spin_orbit_eV": 1.77, "dimensions_of_bonding": 3, "is_polar": false, "nearest_neighbours_Å": {"Cu–Te": 2.66, "Hf–Te": 2.71, "Cs–Te": 3.85}, "neighbours": {"Cs": "8 Te (4 at 3.85, 2 at 3.92 and 2 at 3.93 Å) [CsTe₈ cube]", "Cu1": "4 Te at 2.66 Å and 2 Hf at 3.11 Å [CuTe₄ tetrahedron]", "Cu2": "4 Te at 2.66 Å and 2 Hf at 3.10 Å [CuTe₄ tetrahedron]", "Hf": "4 Te at 2.71 Å and 4 Cu (2 at 3.10 and 2 at 3.11 Å) [HfTe₄ tetrahedron]", "Te": "2 Cu at 2.66 Å, 1 Hf at 2.71 Å and 4 Cs (2 at 3.85, 1 at 3.92 and 1 at 3.93 Å)"}, "lowest_mixture_of_other_formulas": [{"formula": "CsCuHfTe3", "space_group": "P2_1/m", "share_of_atoms": 0.533, "formation_energy_eV_per_atom": -0.926, "structure_is_from": "Alexandria"}, {"formula": "CsCu2Te2", "space_group": "I4/mmm", "share_of_atoms": 0.222, "formation_energy_eV_per_atom": -0.524, "structure_is_from": "OQMD"}, {"formula": "Cs4HfTe4", "space_group": "P2_1/c", "share_of_atoms": 0.2, "formation_energy_eV_per_atom": -1.287, "structure_is_by_analogy": true}, {"formula": "Cu", "share_of_atoms": 0.044}], "energy_above_that_mixture_meV_per_atom": -16}, "structure": {"cell": {"a": 6.213, "b": 15.337, "c": 6.21}, "sites": [["Cs", "4k", 0.25, 0.25, 0.2495], ["Cu", "2a", 0, 0, 0], ["Cu", "2c", 0.5, 0, 0.5], ["Hf", "2b", 0, 0.5, 0], ["Te", "8l", 0.2426, 0.0974, 0.7427]], "relaxed_in": "r²SCAN+rVV10", "before_relaxation": {"source": "a calculated one, made by putting other elements into a structure from the Materials Project or the Crystallography Open Database and relaxing it with the learned potential PET-OMat", "space_group": "C222", "cell": {"a": 6.342, "b": 15.495, "c": 6.344}, "sites": [["Cs", "4k", 0.25, 0.25, 0.2502], ["Cu", "2a", 0, 0, 0], ["Cu", "2c", 0.5, 0, 0.5], ["Hf", "2b", 0, 0.5, 0], ["Te", "8l", 0.246, 0.0965, 0.7461]]}}, "notes_on_the_results": {"notes": ["Through its 4 Te, each Cu shares edges with 2 Hf, and corners with 4 Cu (Cu–Te–Cu 111°). Through its 4 Te, Hf shares edges with 4 Cu. That count leaves out Cs.", "Another structure of this formula, one from our own calculations in space group P4_2/mcm, lies 2 meV per atom above the crystal, which counts as a tie, and has nearly the same volume.", "No moments survive from a start with parallel spins.", "The band gap is indirect, from the zone-boundary point k = (0, 0, 0.5) to the zone-boundary point k = (0, 1, 0). The least direct gap lies at the zone-boundary point k = (0, 1, 0). Here k is in the reciprocal axes of the conventional cell."], "on_the_method": {"known_error": "On compounds with a large volume per atom in our tests, it missed measured formation enthalpies by 0.06 eV per atom and volumes by 1.7% on average. Its competing phases and elements may have used any of our builds. Put on one zero, their energies agreed within 0.13 meV per atom in nine of ten, but about one magnetic run in fifty ended in another state."}}, "run_times": {"relaxation_and_ground_state": ["r²SCAN+rVV10 single point, 3 runs (9 atoms): from 10 s (24 k-points) to 33 s (144 k-points) on 4 vCPUs (AMD EPYC), summing to 55 s.", "r²SCAN+rVV10 relaxation (9 atoms, 36 k-points, 5 steps): 17 s on 4 vCPUs (AMD EPYC).", "r²SCAN+rVV10 single point with band energies (9 atoms, 36 k-points, bands at 64 k-points): 10 s on 16 vCPUs (AMD EPYC).", "r²SCAN+rVV10 single point with band energies (9 atoms, 36 k-points, bands at 15 k-points): 23 s on 4 vCPUs (Intel Xeon).", "r²SCAN+rVV10+SOC single point with band energies (9 atoms, 24 k-points, bands at 12 k-points): 12 s on 16 vCPUs (AMD EPYC).", "Together these used 12 vCPU-minutes."]}}